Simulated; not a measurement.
{"formula": "RbBSe3", "space_group": "P2_1/c", "property": "effective masses", "method": {"name": "r²SCAN+rVV10 without spin–orbit coupling or phonons, as the bare bands' conductivity masses, averaged over each edge's carriers at 300 K", "program": "The DFT code and BoltzTraP2 26.3.1", "known_error": "In our tests against HSE06 with spin–orbit coupling, r²SCAN's mean masses were 8% off for the electrons of 12 semiconductors and 13% off for the holes of nine, which were mostly too light."}, "notes": ["A carrier's mass is the harmonic mean over directions.", "The distance to the next band is the least at one k-point, among the states within 0.1 eV of the edge.", "Coordinates of k are in the reciprocal axes of the conventional cell.", "The remaining notes are on the crystal's structure and ground state.", "The gap in r²SCAN+rVV10 is typically 20 to 30% too narrow, by our tests."], "values": {"electron_mass_mₑ": 1.7, "electron_masses_by_direction_mₑ": {"at 15° from c": 1.3, "along b": 2.0, "at 15° from the normal to the bc plane": 2.3}, "electron_density_of_states_mass_mₑ": 2.5, "effective_density_of_conduction_states_at_300_K_per_cm3": 9.8e+19, "conduction_bottom_at": "near k = (0.17, 0, 0.33)", "distance_to_the_next_conduction_band_eV": 0.01, "hole_mass_mₑ": 1.3, "hole_masses_by_direction_mₑ": {"at 7° from the normal to the bc plane": 0.92, "along b": 1.1, "at 7° from c": 2.4}, "hole_density_of_states_mass_mₑ": 1.8, "effective_density_of_valence_states_at_300_K_per_cm3": 6.3e+19, "valence_top_at": "near k = (0.05, 0, −0.17)", "distance_to_the_next_valence_band_eV": 0.17}, "structure": {"cell": {"a": 7.211, "b": 12.312, "c": 6.169, "beta": 105.11}, "sites": [["Rb", "4e", 0.2437, 0.0764, 0.2948], ["B", "4e", 0.1982, 0.7294, 0.1789], ["Se", "4e", 0.0353, 0.6921, 0.8633], ["Se", "4e", 0.2969, 0.5872, 0.3384], ["Se", "4e", 0.4427, 0.6805, 0.6767]], "relaxed_in": "r²SCAN+rVV10", "starting_structure": "a measured one from the Crystallography Open Database"}, "ground_state": {"method": "r²SCAN+rVV10", "program": "dft", "energy_above_hull_meV_per_atom": 0, "magnetic_order": "none"}, "run_times": {"this_property": ["r²SCAN+rVV10 single point with band energies, 5 runs (20 atoms, 18 k-points): from 12 s (bands at 38 k-points) to 60 s (bands at 320 k-points) on 16 vCPUs (AMD EPYC), summing to 3.4 min.", "r²SCAN+rVV10 single point with band energies, 2 runs (20 atoms, 18 k-points): 29 s (bands at 2 k-points) and 36 s (bands at 6 k-points) on 4 vCPUs (AMD EPYC).", "BoltzTraP2, band interpolation and Boltzmann transport (20 atoms, 8 bands, 513 irreducible k-points): 17 s on 4 vCPUs (Intel Xeon).", "Together these used 60 vCPU-minutes."]}}